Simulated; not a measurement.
{"formula": "YMg2Ti3S8", "space_group": "R-3m", "property": "effective masses", "method": {"name": "r²SCAN without spin–orbit coupling or phonons, as the bare bands' conductivity masses, averaged over each edge's carriers at 300 K", "program": "The DFT code and BoltzTraP2 26.3.1", "known_error": "We have no test on magnets or on bands as narrow as its holes', whose masses depend strongly on the functional, and whose real carriers often hop as small polarons."}, "notes": ["A carrier's mass is the harmonic mean over directions.", "The distance to the next band is the least at one k-point, among the states within 0.1 eV of the edge.", "The moments are held in their order, which a real crystal may have lost at 300 K. Another order, even of nearly the same energy, can halve or double a heavy mass.", "Values are capped at 50 mₑ. A heavier mass is only rough, and the interpolation's noise can make it far too light.", "The remaining notes are on the crystal's structure and ground state.", "r²SCAN can choose the wrong magnetic order, or give one to a crystal that really has none."], "caution": "Some of these results are doubtful; see the notes after them.", "structure": {"cell": {"a": 7.385, "c": 18.716}, "sites": [["Y", "3a", 0, 0, 0], ["Mg", "6c", 0, 0, 0.3719], ["Ti", "9d", 0.5, 0, 0.5], ["S", "6c", 0, 0, 0.2402], ["S", "18h", 0.1604, 0.8396, 0.0931]], "relaxed_in": "r²SCAN", "starting_structure": "a calculated one from the Materials Project"}, "values": {"electron_mass_mₑ": 2.1, "electron_masses_by_direction_mₑ": {"in the ab plane": 2.3, "along c": 1.7}, "electron_density_of_states_mass_mₑ": 2.8, "effective_density_of_conduction_states_at_300_K_per_cm3": 1.2e+20, "distance_to_the_next_conduction_band_of_its_spin_eV": 0.0, "hole_mass_mₑ": 4.0, "hole_masses_by_direction_mₑ": {"in the ab plane": 2.7, "along c": "over 50"}, "hole_density_of_states_mass_mₑ": 8.0, "effective_density_of_valence_states_at_300_K_per_cm3": 5.6e+20, "distance_to_the_next_valence_band_of_its_spin_eV": 0.06}, "ground_state": {"method": "r²SCAN", "program": "dft", "energy_above_hull_meV_per_atom": 71, "magnetic_order": "antiferromagnetic"}, "notes_on_the_results": {"notes": ["Two bands of one spin meet at the conduction bottom, to within 5 meV.", "Holes: 2.67 mₑ in the ab plane and 800 along c, with a harmonic mean of 4.00. Their density-of-states mass, with all bands and valleys, is 7.97 mₑ. At the edge's own wavevector, the next band of its spin lies 0.11 eV lower. Among the states within 0.1 eV of the edge, that vertical distance falls to about 0.06 eV.", "The gap of these bands, 0.20 eV, is well under HSE06's, 1.66, but HSE06 can overstate the gaps of such compounds, so either may be the nearer.", "The real crystal may be a metal, without these band edges.", "The magnetic cell is twice as large as the crystal's primitive cell. That folds the bands, so the next band can be the same one, brought from another wavevector.", "The remaining notes are on the crystal's structure and ground state.", "Calculated moments can open a gap as narrow as this crystal's in one that is really a metal, as r²SCAN's do in TaSe₂, though a real gap may also be wider."]}, "run_times": {"this_property": ["r²SCAN single point with band energies, 5 runs (28 atoms, 64 k-points, spin-polarised): from 38 s (bands at 16 k-points) to 1.7 min (bands at 320 k-points) on 16 vCPUs, summing to 5.5 min.", "BoltzTraP2, band interpolation and Boltzmann transport (28 atoms, 16 bands, 298 irreducible k-points): 5 s on 4 vCPUs (Intel Xeon).", "Together these used 89 vCPU-minutes."]}}